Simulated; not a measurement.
{"formula": "CaMn2C2", "space_group": "Fddd", "property": "magnetic ground state among collinear orders", "method": {"name": "r²SCAN", "program": "dft", "known_error": "On metals of V to Ni other than oxides and halides in our tests, it told rightly whether a magnet has a net moment or is an antiferromagnet in 82 of 96, made strong magnets' net moments 14% too large on average, and gave moments to 13 of 22 that have no magnetic order. Its competing phases and elements may have used any of our builds. Put on one zero, their energies agreed within 0.13 meV per atom in nine of ten, but about one magnetic run in fifty ended in another state."}, "notes": ["The moments are spins alone, and a site's is that within a sphere whose radius is about 0.4 of its atom's shortest bond.", "Plain r²SCAN's moments in the antiferromagnetic metals that we tested were about right where the measured ones are large, but 1 to 2 μB too high where those are about 2 μB or less. Plain r²SCAN also gives moments, small or large, to many metals that have no magnetic order."], "caution": "Some of these results are doubtful; see the notes after them.", "structure": {"origin_choice": 2, "cell": {"a": 6.111, "b": 8.591, "c": 9.243}, "sites": [["Ca", "8a", 0.125, 0.125, 0.125], ["Mn", "16g", 0.125, 0.125, 0.4917], ["C", "16f", 0.125, 0.4376, 0.125]], "relaxed_in": "r²SCAN", "starting_structure": "a calculated one, made by putting other elements into a structure from the Materials Project or the Crystallography Open Database and relaxing it with the learned potential PET-OMat"}, "values": {"magnetic_order": "antiferromagnetic", "kind_of_order_is_decided_in_this_method": true, "net_moment_μB_per_formula_unit": 0.0, "site_moments_μB": {"Mn": [2.1, -2.1]}, "list_of_orders": [{"order": "the ground state's order (spins opposed in all of the Mn–Mn pairs at 2.46 Å and all at 2.64 Å)", "energy_meV_per_magnetic_atom": -109}, {"order": "parallel spins (1.3 μB on Mn)", "energy_meV_per_magnetic_atom": 0}, {"order": "spins opposed in none of the Mn–Mn pairs at 2.46 Å and half at 2.64 Å (1.5 μB on Mn)", "energy_meV_per_magnetic_atom": 15.8}, {"order": "spins opposed in all of the Mn–Mn pairs at 2.46 Å and half at 2.64 Å", "energy_meV_per_magnetic_atom": 23}]}, "ground_state": {"method": "r²SCAN", "program": "dft", "energy_above_hull_meV_per_atom": 71}, "notes_on_the_results": {"notes": ["By their coarse meshes of k-points, the list's energies can be several meV off.", "Spins are opposed in all of the Mn–Mn pairs at 2.46 Å and in all at 2.64 Å. The spins form alternating (011) layers, 1.5 to 1.7 Å apart.", "This is the lowest state found from 24 collinear starts. The list's distances and energies, per Mn, are from rougher runs with fewer k-points, on one structure close to the final one. With the two compared states relaxed and with the full k-points, this state lies 67 meV per Mn below parallel spins. The list leaves out further states, from +78 up."]}}